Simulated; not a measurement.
{"formula": "CsThS2F", "space_group": "P2_1/m", "property": "refractive index and optical absorption", "method": {"name": "r²SCAN+rVV10 by independent particles, moved to HSE06's gap, without excitons, local fields, phonons or spin–orbit coupling", "program": "dft", "known_error": "In our tests on 54 crystals with direct gaps over 1.2 eV, it missed the refractive index measured below the gap by 3% on average, while Abbe numbers were about a quarter too high, and absorption near the edge was often only half the measured."}, "notes": ["The onsets share the error of HSE06's gap. In our tests on 150 semiconductors to which it gave 1 to 4 eV, HSE06 missed the measured gap by 0.3 eV on average, and was up to about 1 eV too narrow in ionic ones.", "The remaining notes are on the crystal's structure and ground state.", "The gap in r²SCAN+rVV10 is typically 20 to 30% too narrow, by our tests."], "values": {"refractive_index_at_long_wavelengths": 1.98, "electronic_permittivity": 3.94, "refractive_index_at_589_nm": 2.06, "refractive_index_at_589_nm_by_polarisation": {"along a": 1.92, "perpendicular to the ab plane": 2.06, "along b": 2.19}, "birefringence_at_long_wavelengths": 0.233, "birefringence_at_589_nm": 0.277, "abbe_number": 18, "onset_of_direct_absorption_at_1_per_μm_eV": 4.13, "onset_above_band_gap_eV": 0.24, "onset_of_direct_absorption_at_10_per_μm_eV": 4.31, "direct_absorption_at_589_nm_per_μm": 0, "efficiency_of_an_ideal_solar_cell_0.5_μm_thick_by_direct_absorption_percent": 0.0}, "structure": {"cell": {"a": 8.255, "b": 4.214, "c": 9.334, "beta": 107.63}, "sites": [["Cs", "2e", 0.2134, 0.25, 0.3045], ["Th", "2e", 0.3184, 0.25, 0.8218], ["S", "2e", 0.6739, 0.25, 0.9691], ["S", "2e", 0.6729, 0.25, 0.3649], ["F", "2e", 0.0432, 0.25, 0.7702]], "relaxed_in": "r²SCAN+rVV10", "starting_structure": "a calculated one from the Alexandria database"}, "ground_state": {"method": "r²SCAN+rVV10", "program": "dft", "energy_above_hull_meV_per_atom": 37, "magnetic_order": "none"}, "notes_on_the_results": {"notes": ["Every transition is moved up by 0.54 eV, which makes the least direct gap 3.90 eV, as in HSE06. That is also its band gap.", "The transition across r²SCAN+rVV10's least direct gap, at Γ, is forbidden or nearly so: its Kane energy 2|p|²/m is under 0.01 eV. The first transition at that point whose mean Kane energy is 1 eV or more lies 0.26 eV higher.", "Some polarisation reaches 1 per μm at 4.12 eV, and at 4.23 eV all of them do, a spread of 0.11 eV. The first polarisation lies along b and the last nearly perpendicular to the bc plane, 90° apart.", "Up to 11 eV, the mean ε₂, smoothed by 0.1 eV, has 5 peaks, of which the lowest in energy and the most prominent are 3.5 at 4.6 eV, 6.2 at 5.2 eV, 4.5 at 6.9 eV and 5.1 at 8.6 eV."]}, "run_times": {"this_property": ["HSE06 single point with band energies (10 atoms, 30 k-points, bands at 9 k-points): 15 s on 16 vCPUs (AMD EPYC).", "r²SCAN+rVV10 single point with independent-particle optics (10 atoms, 60 k-points, 30-point k-mesh for the optics, 119 bands, k·p interpolation between the k-points): 52 s on 4 vCPUs (Intel Xeon).", "r²SCAN+rVV10 single point with independent-particle optics (10 atoms, 60 k-points, 1 k-point for the optics, 47 empty bands): 34 s on 4 vCPUs (Intel Xeon).", "Together these used 9.7 vCPU-minutes."]}}